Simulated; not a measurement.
{"formula": "CsPuNbO6", "space_group": "Imma", "property": "magnetic ground state among collinear orders", "method": {"name": "r²SCAN", "program": "dft", "known_error": "On compounds of Ce, Yb and the actinides in our tests, it told rightly whether a magnet has a net moment or is an antiferromagnet in 29 of 41, and gave moments to 30 of 43 that have no magnetic order."}, "notes": ["The moments are spins alone, and a site's is that within a sphere whose radius is about 0.4 of its atom's shortest bond.", "A label such as O2 counts that element's sites, in the structure's order.", "The values with spin–orbit coupling rest on a further run, with no atom moved and the spins started along c. All the others leave it out. A small change in an actinide's spin doesn't show that the coupling matters little.", "A partly filled 5f shell has several states in r²SCAN, and a calculation can end in one that is up to 0.1 eV per atom above the lowest, with another gap and another ranking of the magnetic orders.", "The moments on plutonium are the spins alone, without the orbital moment, which opposes the spin and is usually as large or larger. The real moments on plutonium, and their order, may be quite different, or they may vanish.", "r²SCAN puts the filled 5f levels of plutonium too high and the empty ones too low, so the real gap may be much wider than r²SCAN's, as it was by 1.5 to 2 eV in our tests of three dioxides.", "The ground state's band edges weren't searched for again with spin–orbit coupling, so its gap with that may be too wide. The ground state's two gaps alone don't show whether spin–orbit coupling has inverted the bands."], "caution": "Some of these results are doubtful; see the notes after them.", "values": {"magnetic_order": "antiferromagnetic", "kind_of_order_is_decided_in_this_method": false, "net_moment_μB_per_formula_unit": 0.0, "site_moments_μB": {"Pu": [2.04, -2.04], "O2": [0.09, -0.09], "O3": [0.08, -0.08]}, "with_spin_orbit": {"sizes_of_spin_moments_μB": {"Pu": 1.87}}, "without_it_on_the_same_k_points": {"sizes_of_spin_moments_μB": {"Pu": 2.04}}, "list_of_orders": [{"order": "the ground state's order (spins opposed in none of the Pu–Pu pairs at 3.91 Å and all at 6.52 Å)", "energy_meV_per_magnetic_atom": -0.8}, {"order": "spins opposed in none of the Pu–Pu pairs at 3.91 Å and half at 6.52 Å", "energy_meV_per_magnetic_atom": 0.0}, {"order": "parallel spins", "energy_meV_per_magnetic_atom": 0}, {"order": "spins opposed in half of the Pu–Pu pairs at 3.91 Å and none at 6.52 Å", "energy_meV_per_magnetic_atom": 3.3}, {"order": "spins opposed in all of the Pu–Pu pairs at 3.91 Å and none at 6.52 Å", "energy_meV_per_magnetic_atom": 9.5}]}, "structure": {"cell": {"a": 7.425, "b": 7.815, "c": 10.711}, "sites": [["Cs", "4e", 0, 0.25, 0.6156], ["Pu", "4a", 0, 0, 0], ["Nb", "4c", 0.25, 0.25, 0.25], ["O", "4e", 0, 0.25, 0.3063], ["O", "4e", 0, 0.25, 0.929], ["O", "16j", 0.1927, 0.0685, 0.1254]], "relaxed_in": "r²SCAN", "starting_structure": "a calculated one from the Alexandria database"}, "ground_state": {"method": "r²SCAN", "program": "dft", "energy_above_hull_meV_per_atom": 66}, "notes_on_the_results": {"notes": ["By their coarse meshes of k-points, the list's energies can be several meV off.", "The magnetic order is undecided, since the lowest states are too close to rank with confidence. One of them has a net moment of 2.0 μB per formula unit, and the values are for another. Spins are parallel out to 3.91 Å, and opposed in all of the Pu–Pu pairs at 6.52 Å and in none at 7.42 Å. The spins form alternating (001) layers, 5.4 Å apart.", "This is the lowest state found from ten collinear starts. The list's distances and energies, per Pu, are from rougher runs with fewer k-points, on the structure relaxed from parallel spins. With the full k-points, and relaxed only where that promised a gain, this state lies 0.8 meV per Pu below parallel spins. Relaxing this order promised next to no gain, so its structure is the one to which the parallel start relaxed. The gap depends on the order: in r²SCAN and on the same k-points, another state, with a net moment of 2.0 μB per formula unit, has a gap that is 0.22 eV narrower. The list leaves out further states, from +11.1 up."]}}